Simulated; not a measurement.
{"formula": "Ba2Cu2UTe5", "space_group": "C2/m", "property": "magnetic ordering temperature, exchange couplings and magnons", "method": {"name": "r²SCAN+rVV10 fit to collinear orders' energies, with a classical Monte Carlo", "program": "The DFT code and UppASD 6.0.2", "known_error": "Our tests had too few crystals with such spins to give its error."}, "notes": ["The couplings are from the energies of collinear orders, with the relaxed crystal held. 14 runs were made, in cells of up to 40 atoms. The k-meshes have 16 to 40 points.", "The Curie–Weiss temperature is much rougher than an ordering temperature, and can have the wrong sign where couplings compete.", "With the same couplings, quantum spins S would have mean-field and Curie–Weiss temperatures (S + 1)/S times as large as these classical ones.", "The remaining notes are on the crystal's structure and ground state.", "A partly filled 5f shell has several states in r²SCAN, and a calculation can end in one that is up to 0.1 eV per atom above the lowest, with another gap and another ranking of the magnetic orders.", "The ground state's moments on uranium are the spins alone, without the orbital moments that spin–orbit coupling brings. The real moments on uranium, and their order, may be quite different, or they may vanish.", "r²SCAN+rVV10 can choose the wrong magnetic order, or give one to a crystal that really has none."], "caution": "Some of these results are doubtful; see the notes after them.", "values": {"neel_temperature_K": null}, "structure": {"cell": {"a": 14.982, "b": 4.468, "c": 10.327, "beta": 115.81}, "sites": [["Ba", "4i", 0.1748, 0, 0.7019], ["Cu", "4i", 0.4502, 0, 0.715], ["U", "2a", 0, 0, 0], ["Te", "2d", 0, 0.5, 0.5], ["Te", "4i", 0.1488, 0, 0.3146], ["Te", "4i", 0.3788, 0, 0.0627]], "relaxed_in": "r²SCAN+rVV10", "starting_structure": "a calculated one, made by putting other elements into a structure from the Materials Project or the Crystallography Open Database and relaxing it with the learned potential PET-OMat"}, "ground_state": {"method": "r²SCAN+rVV10", "program": "dft", "energy_above_hull_meV_per_atom": 0, "magnetic_order": "antiferromagnetic"}, "notes_on_the_results": {"notes": ["The fit is too poor for any of the figures below to be given as a value. Such a misfit comes from couplings of more than two spins, from orbitals that are filled differently in different orders, or from longer couplings than could be fitted.", "They are fitted to E = −Σ J e·e over pairs of unit vectors, so a positive J favours parallel spins. There are 4 couplings, out to 10.0 Å, which take in those of longer bonds. Of the couplings, 3 are too small to tell from none, and taken as none. The fit misses the energies by 9.6 meV per spin, where those energies span 26 meV per spin. The spins are U 2.0 μB, by the orders' net moments. Spin–orbit coupling is left out, and the functional describes the f moments of U badly, so what follows may be far from the truth.", "The chief couplings in meV, each with the first atom's number of such neighbours: U–U −3.52 (2 at 8.94 Å).", "All of one atom's couplings add up to: U −7.04 meV.", "Cooled in UppASD, the model ends in a spiral or canted state, 7.0 meV per spin below this order. In that state the U–U pairs at 8.94 Å that are parallel in this order have a mean cosine of −1.00. The gain is under twice what the fit misses its own energies by, so it doesn't show which state is really lower.", "In a classical Monte Carlo (UppASD) it is disordered even at a twenty-fifth of the 27 K of mean field, so no ordering temperature or magnons are given. Its couplings of over a twentieth of the strongest join the spins only into chains. The Curie–Weiss temperature is −27 K for these classical spins.", "The remaining notes are on the crystal's structure and ground state.", "The ground state's band edges weren't searched for again with spin–orbit coupling, so its gap with that may be too wide.", "In r²SCAN+rVV10, a gap as narrow as this crystal's is often half the real one, or less."]}, "run_times": {"this_property": ["r²SCAN+rVV10 single point, 14 runs (spin-polarised): from 24 s (20 atoms, 40 k-points) to 5.8 min (40 atoms, 16 k-points) on 16 vCPUs, summing to 23 min.", "UppASD, classical Heisenberg Monte Carlo temperature scan with the model's ground state (2 spins and 2 couplings per cell, supercells of some thousands of spins): 18 s on 16 vCPUs (Intel Xeon).", "Together these used 6.2 vCPU-hours."]}}